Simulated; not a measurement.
{"formula": "NiCr2O4", "space_group": "Cm", "property": "relaxed structure and ground state", "method": {"name": "r²SCAN", "program": "dft", "in_general": "The crystal is relaxed with density functional theory in a plane-wave PAW code, using r²SCAN, a meta-GGA functional, with spin. DFT starts from a learned potential's guess (PET-MAD or PET-OMat) where that lies near the starting structure, and from the starting structure too where the guess goes far. A few collinear magnetic orders are tried wherever a moment survives, and the relaxation keeps the starting symmetry unless such an order lowers it. All this is at 0 K, for perfectly ordered crystals, without zero-point energy, spin–orbit coupling, a Hubbard U or long-range dispersion forces."}, "caution": "Some of these results are doubtful; see the notes after them.", "values": {"volume_Å3_per_atom": 10.16, "density_g_per_cm3": 5.29, "formation_energy_eV_per_atom": -2.044, "cohesive_energy_eV_per_atom": 5.33, "band_gap_eV": 1.12, "least_direct_gap_eV": 1.17, "magnetic_order": "antiferromagnetic", "net_spin_moment_μB_per_formula_unit": 0.0, "largest_atomic_spin_moment_μB": 2.37}, "structure": {"cell": {"a": 9.981, "b": 5.859, "c": 6.066, "beta": 126.67}, "sites": [["Ni", "2a", 0, 0, 0], ["Ni", "2a", 0.2746, 0, 0.7781], ["Cr", "2a", 0.6344, 0, 0.3878], ["Cr", "2a", 0.6389, 0, 0.8931], ["Cr", "4b", 0.3866, 0.2508, 0.39], ["O", "2a", 0.3897, 0, 0.1765], ["O", "2a", 0.392, 0, 0.6122], ["O", "2a", 0.8826, 0, 0.6036], ["O", "2a", 0.8841, 0, 0.1691], ["O", "4b", 0.1337, 0.2749, 0.6382], ["O", "4b", 0.1378, 0.2767, 0.1418]], "relaxed_in": "r²SCAN", "starting_structure": "a measured one from the Crystallography Open Database", "before_relaxation": {"space_group": "Fd-3m", "origin_choice": 2, "cell": {"a": 8.309}, "sites": [["Ni", "8a", 0.125, 0.125, 0.125], ["Cr", "16d", 0.5, 0.5, 0.5], ["O", "32e", 0.2615, 0.2615, 0.2615]]}}, "measured": ["Measured at 302 K, in space group Fd-3m: a = 8.309 Å (Ueno et al., Acta Crystallographica C, 1999; COD 2009226). The relaxed volume is 0.8% smaller. The relaxed crystal is less symmetric than the measured one: its cell's shape differs by strains of up to 3.5%, and its atoms are displaced by up to 0.11 Å."], "notes_on_the_results": {"notes": ["Relaxed NiCr₂O₄: space group Cm, which is within 0.1 Å of space group Imma, 14 atoms in the primitive cell, 10.16 Å³ per atom, 5.29 g/cm³", "The crystal began in space group Fd-3m with 14 atoms in the primitive cell, and lost some of that symmetry.", "Neighbours: Ni1 and Ni2 have 4 O at 1.95 to 1.97 Å [NiO₄ tetrahedron, angles 104 to 123°]. Cr1, Cr2 and Cr3 have 6 O at 1.97 to 2.01 Å [CrO₆ octahedron, angles 82 to 98°]. O1, O2, O3, O4, O5 and O6 have 1 Ni at 1.95 to 1.97 Å and 3 Cr at 1.97 to 2.01 Å. The shortest Cr–Cr distance is 2.88 Å, Ni–Cr 3.26 Å and Ni–Ni 3.44 Å.", "Formation energy: −2.044 eV per atom, from ferromagnetic fcc Ni (space group Fm-3m), antiferromagnetic bcc Cr (space group Im-3m) and O₂ molecules.", "Magnetism: undecided, since the states that were compared may fill their orbitals differently. The results here are for the one that ends lowest, which is antiferromagnetic, with no net moment. Spins are opposed in all of the Cr1–Cr3 pairs at 2.88 Å and in all at 2.90 Å. The moments within atomic spheres, whose radii are about 0.4 of each atom's shortest bond and so grow with it, are Ni2 ±1.56, Ni1 ±1.57, Cr3 ±2.37, Cr2 ±2.36, Cr1 ±2.36, O5 ±0.06, O6 ±0.06, O1 ±0.03, O4 ±0.05 μB.", "This is the lowest state found from 20 collinear starts. On the structure to which parallel spins first relaxed, rougher runs with fewer k-points give the states these energies in meV per Ni or Cr atom, by the share of pairs that are opposed: this order (7/12 of Cr–Cr at 2.94 Å and 1/4 of Ni–Ni at 3.60 Å), −241; 2/3 of Cr–Cr at 2.94 Å and half of Ni–Ni at 3.60 Å, −237; 2/3 of Cr–Cr at 2.94 Å and all of Ni–Ni at 3.60 Å, −228; Cr opposed to Ni, −121; parallel, 0. With each relaxed and with the full k-points, this state lies 83 meV per Ni or Cr atom below parallel spins. The list leaves out further states, from −224 up. In the list, the states at −121 and 0 are metals.", "The starting symmetry leaves electrons in a partly filled degenerate level, which this order's lower symmetry splits. Parallel spins weren't found with it split alike, so the difference between the two isn't a coupling of spins alone, and isn't counted as one.", "The list is from before parallel spins gained 175 meV per Ni or Cr atom, so its differences hold much of that gain, and aren't couplings of the spins.", "Band gap (r²SCAN): 1.12 eV, indirect. The least direct gap is 1.17 eV. That is in the zone of the magnetic cell, which is twice as large as the crystal's primitive cell and folds its bands."]}, "run_times": {"this_calculation": ["r²SCAN single point, 10 runs (14 atoms, spin-polarised): from 12 s (5×5×5 k-mesh, light settings) to 47 s (9×9×9 k-mesh) on 4 vCPUs (Intel Xeon), summing to 3.6 min.", "r²SCAN relaxation, 3 runs (spin-polarised): from 45 s (14 atoms, 7×7×7 k-mesh, 5 steps) to 89 s (28 atoms, 36 k-points, 7 steps) on 16 vCPUs, summing to 3.3 min.", "r²SCAN relaxation (14 atoms, 4×4×4 k-mesh, spin-polarised, 6 steps): 76 s on 4 vCPUs (Intel Xeon).", "r²SCAN single point, 11 runs (14 atoms): from 7 s (5×5×5 k-mesh, light settings) to 41 s (320 k-points, spin-polarised) on 4 vCPUs (Intel Xeon), summing to 4.7 min.", "r²SCAN single point, 11 runs (spin-polarised): from 9 s (28 atoms, 64 k-points, light settings) to 1.9 min (28 atoms, 256 k-points) on 16 vCPUs, summing to 5.8 min.", "r²SCAN relaxation, 6 runs (spin-polarised): from 12 s (14 atoms, 5×5×5 k-mesh, 8 steps) to 2.2 min (28 atoms, 36 k-points, 15 steps) on 16 vCPUs, summing to 5.5 min.", "r²SCAN single point with band energies, 2 runs (28 atoms, 256 k-points, spin-polarised): 65 s (bands at 86 k-points) and 76 s (bands at 33 k-points) on 16 vCPUs (AMD EPYC).", "Together these used 5.2 vCPU-hours."]}}